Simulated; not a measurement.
{"formula": "Mn5Si", "space_group": "C2/m", "property": "a calculation that gave no result", "of": {"calculation": "magnetocrystalline anisotropy", "settings": {"functional": "r2SCAN", "self-consistent": false}}, "method": {"name": "magnetocrystalline anisotropy, for the crystal as relaxed in r²SCAN", "program": "dft"}, "notes": ["The remaining notes are on the crystal's structure and ground state.", "r²SCAN can give a metal moments that are too large, or that the real one lacks, and can choose the wrong order.", "r²SCAN's large moments on Mn made several metals' volumes over 5% too large in our tests."], "caution": "The crystal's structure or ground state is in some doubt; see the notes after the results.", "structure": {"cell": {"a": 8.065, "b": 3.712, "c": 5.218, "beta": 105.76}, "sites": [["Mn", "2a", 0, 0, 0], ["Mn", "4i", 0.3364, 0, 0.173], ["Mn", "4i", 0.3321, 0, 0.6642], ["Si", "2c", 0, 0, 0.5]], "relaxed_in": "r²SCAN", "starting_structure": "a calculated one from the Alexandria database"}, "ground_state": {"method": "r²SCAN", "program": "dft", "energy_above_hull_meV_per_atom": 59, "magnetic_order": "ferrimagnetic"}, "notes_on_the_results": {"notes": ["The anisotropy is not settled, since the spins' response to spin–orbit coupling comes out unstable. An unstable response may be the method's fault, or the calculated collinear order may be no minimum.", "The remaining notes are on the crystal's structure and ground state.", "The crystal's relaxation moved far from the starting structure.", "Another structure of this formula, one from Alexandria in space group Amm2, lies 14 meV per atom below the crystal."]}, "run_times": {"this_calculation": ["r²SCAN single point with force-theorem magnetic anisotropy, stopped by an error, 3 runs (6 atoms, 540 k-points, spin-polarised): 33 to 73 s each on 16 vCPUs (AMD EPYC), summing to 2.6 min."]}}